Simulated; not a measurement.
{"formula": "K2CdZrSe4", "space_group": "P2/m", "property": "orbital make-up of the electronic states", "method": {"name": "r²SCAN+rVV10, with Löwdin's projections of the states", "program": "our DFT code", "known_error": "In our tests on 61 crystals, our DFT code and VASP agreed within 0.05 eV on a centre and 1 point on a share nine times in ten, but another choice of orbitals often changes a share by 10 to 60% of itself, and typically moves a centre by 0.1 eV, or by 0.3 for an early metal's d and 0.7 for a metal's p."}, "notes": ["Our DFT code projects the states on free atoms' orbitals, made orthogonal by Löwdin's method, and our own script averages over energy, so counts and shares are approximate.", "A shell's centre is the mean energy of the middle 80% of its filled states, over all its element's atoms, and its marks are the means around their 10% and 90% points. Its count includes its share of the bonds, so a formally empty shell has one too.", "In our tests against measurement (in arXiv:1505.05245 and arXiv:2007.11150), r²SCAN put the d states of Zn and Cd 1.6 to 3.2 eV too high.", "Energies are from the valence-band top, and states are counted down to −17 eV. A shell may have gaps between its marks, so its centre is a mean and needn't be a level. Weight in a distant band can pull a mark far out, and the centre too.", "The shares of the highest filled and the lowest empty state are means over any states that are degenerate with them. Those within 0.3 eV can differ, since a flatter band nearby can outweigh that state.", "The rest of the states lies in shells that aren't named, such as most elements' outer s, or in no orbital, as between the atoms. Most metals' empty p shells aren't projected on, so their neighbours' counts and shares take in part of that weight.", "These states are calculated without spin–orbit coupling, which would split Se 4p."], "caution": "The crystal's structure or ground state is in some doubt; see the notes after the results.", "structure": {"cell": {"a": 7.153, "b": 4.006, "c": 7.858, "beta": 108.21}, "sites": [["K", "1a", 0, 0, 0], ["K", "1e", 0.5, 0.5, 0], ["Cd", "1f", 0, 0.5, 0.5], ["Zr", "1g", 0.5, 0, 0.5], ["Se", "2m", 0.244, 0, 0.6941], ["Se", "2n", 0.2845, 0.5, 0.2944]], "relaxed_in": "r²SCAN+rVV10", "starting_structure": "a calculated one from the Alexandria database"}, "values": {"filled_shells": {"K 3p": {"electrons_per_atom": 6.0, "centre_eV": -13.86, "lower_mark_eV": -14.2, "upper_mark_eV": -13.3}, "Cd 4d": {"electrons_per_atom": 10.0, "centre_eV": -8.07, "lower_mark_eV": -8.2, "upper_mark_eV": -8.0}, "Zr 4d": {"electrons_per_atom": 2.5, "centre_eV": null, "lower_mark_eV": null, "upper_mark_eV": -1.5}, "Se 4p": {"electrons_per_atom": 5.0, "centre_eV": -2.24, "lower_mark_eV": -3.9, "upper_mark_eV": -0.8}}, "shares_within_0.3_eV_of_the_valence_band_top_percent": {"Se 4p": 92, "Cd 4d": 3, "Zr 4d": 3, "the rest": 2}, "shares_within_0.3_eV_of_the_conduction_band_bottom_percent": {"Zr 4d": 79, "Se 4p": 10, "the rest": 10}, "shares_of_the_highest_filled_state_percent": {"Se 4p": 96, "Cd 4d": 3, "the rest": 1}, "shares_of_the_lowest_empty_state_percent": {"Zr 4d": 82, "Se 4p": 5, "the rest": 13}}, "ground_state": {"method": "r²SCAN+rVV10", "program": "our DFT code", "energy_above_hull_meV_per_atom": 18, "magnetic_order": "none"}, "notes_on_the_results": {"notes": ["Part of Zr 4d lies far down, among the s bands, which pull its lower mark down to −9.0 eV, and can pull its centre too, which comes out at −3.13 eV, so neither is given as a value.", "The highest energy at which K 3p holds most of the states is −13.47 eV, and the next band begins 0.25 eV above that.", "The remaining notes are on the crystal's structure and ground state.", "At its size, the gap in r²SCAN+rVV10 is typically 20 to 40% too narrow, by our tests, and can be under half the real one."]}, "run_times": {"this_property": ["Our DFT code, r²SCAN+rVV10 single point with density of states (8 atoms, 140 k-points, 896-point k-mesh for the density of states): 35 s on 16 vCPUs (Intel Xeon)."]}}